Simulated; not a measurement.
{"material": "amorphous SiO₂/largely crystalline HfO₂ with an oxide layer of 75% Sn and 25% Ce", "family": "dipole layers between amorphous silica and largely crystalline hafnia", "design": {"dopant": "Sn", "codopant": "Ce", "share": 25}, "added_cations_1e14_per_cm2": {"Ce": 1.81, "Sn": 5.44}, "method": "Learned potentials made this structure. NEP89 quenched the two films, and PET-MAD relaxed them, and then, with every mass set to 25 u, melted the middle of the stack at 5000 K, held it at 3200 K for 4.5 ps, cooled it to 1400 K in 9 ps and then to 100 K, and relaxed it. r²SCAN at 500 eV (PAW, Γ point, dipole correction) then relaxed it for up to 12 steps, towards 0.12 eV/Å. Atoms tagged 0 stayed where the potentials put them, and those tagged 2 moved as one body. The undoped stacks' and crystalline oxides' values were calculated beforehand in the DFT code, with the same PAW files. A threshold shift is the vacuum step of a blank, which is the same stack with a layer of HfO₂, less this stack's.", "check_against_measurements": "This method missed its check: for six elements, differences between mean shifts were 0.32 V off, where 0.25 was allowed and predicting no change gives 0.44. That supports a large change's direction, and not its size. The other quantities are unchecked. No measured shift was compared for Ce. No measured shift was compared for Sn.", "limits": "There is no silicon channel, gate metal or fixed charge, and the layer was put at the interface by hand. The potentials have no explicit long-range electrostatics. PET-MAD's energies favour large dipoles more than r²SCAN's do, so it probably exaggerates differences between layers. The slab's free faces can set its gap. The melt's height is fixed by an assumed volume for each oxide, which the added thickness mostly repeats.", "note": "This is one small glass. Its step scatters from glass to glass by 0.6 to 1.2 V, depending on the layer, so only the mean of many is a prediction. A state's shares are as the DFT code divides it among the atoms, and another division would give other shares.", "zero_of_the_shifts": "The blank only adds HfO₂ to HfO₂, which should shift nothing, yet its vacuum step lies 0.26 ± 0.05 V from that of the stack with no layer, for an unknown cause. So the zero of these shifts is unsure by about that much, and those from the blank were mostly more negative than the measured ones. This layer's mean shift is negative from the blank and positive from the stack with no layer, so the calculation doesn't show which way it moves a threshold.", "threshold_shift_of_all_cells_V": {"mean": -0.17, "standard_error": 0.061, "cells": 120, "mean_from_the_stack_with_no_layer": 0.108}, "r2SCAN": {"vacuum_step_hafnia_less_silica_eV": -0.849, "slab_gap_eV": 1.483, "highest_filled_state_shares": {"Si": 0.0, "O": 0.93, "Hf": 0.04, "Sn": 0.0, "Ce": 0.03}, "lowest_empty_state_shares": {"Si": 0.0, "O": 0.04, "Hf": 0.0, "Sn": 0.0, "Ce": 0.96}, "threshold_shift_V": -1.173, "largest_force_left_eV_per_angstrom": 0.111, "dopants": {"Ce": {"effective_coordination_number": 5.07, "oxygen_bond_angstrom": 2.248, "share_of_its_oxygens_on_Si": 0.0, "share_of_its_oxygens_on_Hf": 1.0}, "Sn": {"effective_coordination_number": 5.13, "oxygen_bond_angstrom": 2.044, "share_of_its_oxygens_on_Si": 0.24, "share_of_its_oxygens_on_Hf": 0.86}}, "Si_O_Si_bridges": 40, "oxygens_on_one_Si": 15, "O_O_bonds": 0}, "structure_from_the_learned_potentials": {"cell_angstrom": [10.5, 10.5, 29.0], "elements": "Si O Si O Si O Si Si O O O Si O Si O O O Si O O O O Si O Si O O O O Si O O O O O O Si Si Si Si Si O O O O O Si O O O O O O O O O Si O O O Si Si O O O Si O Si O O Si Si O O Hf Hf O O Hf O Hf O O O O Hf Hf O Hf O Hf O O Hf O O O O O Hf O Hf O O O O Hf O O O O Hf O O Hf O O Hf Hf O O Hf O Hf Hf O Hf O O O Hf O O O Hf O O O O O O Hf Hf O Sn O O Sn Ce O Sn O Sn Sn O O O Sn O Ce O O O O O O O O", "tags": "010100001111110111111101100110010010111010000111100000100001010011010010121221122121122112221112211121211111221211112211122212121221221222121222111111111111111111111111", "positions_angstrom": [[3.743, 9.258, 7.1], [4.424, 3.977, 10.604], [0.996, 9.025, 6.259], [3.579, 1.486, 10.561], [5.669, 6.847, 7.266], [3.729, 0.395, 7.314], [1.188, 6.043, 5.94], [9.689, 3.949, 5.708], [8.765, 10.387, 10.156], [9.776, 9.077, 15.612], [6.487, 3.732, 12.04], [8.676, 1.208, 9.184], [1.606, 8.174, 10.593], [1.251, 3.65, 10.449], [6.398, 7.084, 8.692], [6.181, 8.947, 11.804], [4.622, 8.133, 15.572], [9.376, 2.956, 13.302], [0.04, 4.425, 9.734], [0.375, 3.155, 13.802], [5.422, 6.182, 11.321], [1.021, 2.101, 11.063], [3.985, 4.706, 6.061], [8.506, 8.98, 13.268], [2.112, 0.893, 10.898], [5.349, 4.508, 5.135], [6.988, 3.467, 6.969], [8.389, 2.405, 10.26], [2.972, 1.931, 13.259], [10.188, 5.199, 8.374], [9.614, 4.097, 7.335], [0.508, 8.439, 13.09], [8.946, 6.193, 8.658], [3.477, 3.138, 6.299], [5.073, 5.325, 15.857], [4.702, 2.614, 8.381], [5.13, 4.672, 11.857], [6.401, 7.327, 11.931], [3.812, 2.854, 9.688], [4.295, 1.884, 6.996], [7.807, 3.712, 11.045], [2.595, 9.152, 5.951], [4.532, 5.652, 7.311], [8.241, 4.316, 5.003], [0.747, 9.041, 7.87], [2.337, 3.388, 9.257], [1.868, 8.413, 12.217], [7.751, 7.081, 10.988], [9.025, 3.988, 12.094], [8.18, 1.117, 5.964], [0.695, 7.567, 5.592], [9.844, 1.242, 7.974], [0.072, 10.287, 5.771], [0.232, 5.026, 5.122], [1.646, 0.024, 9.652], [2.716, 5.594, 5.536], [6.854, 4.629, 5.817], [5.634, 1.477, 6.184], [7.288, 1.22, 8.375], [6.111, 3.665, 18.407], [9.772, 1.103, 6.322], [9.739, 8.342, 14.11], [5.046, 8.304, 6.764], [3.22, 8.6, 8.494], [7.367, 4.744, 9.889], [7.591, 6.315, 9.541], [6.85, 6.189, 6.327], [1.771, 8.994, 9.161], [0.929, 5.877, 7.55], [10.278, 2.436, 5.524], [2.68, 0.44, 13.766], [7.044, 1.832, 6.879], [4.55, 8.267, 20.406], [3.106, 3.106, 21.984], [5.676, 9.136, 14.128], [1.857, 6.598, 23.571], [5.96, 4.853, 23.995], [0.728, 2.328, 16.811], [8.046, 9.126, 17.129], [0.71, 4.849, 23.997], [1.857, 3.1, 23.571], [1.798, 9.841, 17.412], [8.355, 3.1, 21.985], [9.959, 1.062, 20.438], [6.093, 2.126, 15.764], [9.769, 8.348, 22.467], [7.107, 3.101, 23.571], [9.336, 4.951, 20.353], [3.14, 2.909, 19.836], [0.713, 8.349, 23.991], [4.519, 8.352, 22.466], [5.634, 10.102, 22.181], [7.002, 9.851, 15.481], [9.293, 3.154, 16.608], [7.104, 1.558, 20.15], [0.712, 1.351, 23.994], [8.354, 6.604, 21.984], [9.486, 6.79, 14.529], [2.204, 10.241, 12.188], [2.25, 3.718, 13.427], [3.153, 4.854, 23.943], [7.487, 1.274, 14.711], [0.383, 6.597, 22.181], [7.099, 5.67, 19.38], [3.019, 7.634, 12.965], [2.179, 4.685, 18.937], [8.398, 0.12, 19.786], [1.859, 1.401, 19.737], [0.385, 3.101, 22.181], [3.104, 10.1, 21.983], [4.261, 4.752, 20.401], [9.77, 4.849, 22.468], [2.428, 6.981, 16.04], [7.968, 4.789, 16.718], [3.858, 6.381, 14.763], [3.44, 2.746, 17.766], [8.404, 1.354, 23.942], [1.856, 10.099, 23.568], [5.454, 9.836, 19.697], [4.509, 1.351, 20.178], [9.668, 10.162, 18.138], [9.77, 1.351, 22.467], [5.962, 1.351, 23.996], [7.106, 6.602, 23.57], [7.743, 3.605, 19.844], [3.154, 8.351, 23.941], [3.246, 8.326, 17.235], [3.154, 1.353, 23.936], [4.472, 6.763, 18.127], [8.401, 4.852, 23.939], [4.519, 4.852, 22.468], [4.479, 9.88, 18.04], [8.405, 8.351, 23.943], [8.354, 10.102, 21.986], [6.135, 5.644, 17.456], [5.633, 3.101, 22.182], [3.104, 6.601, 21.984], [5.962, 8.354, 23.994], [2.557, 4.511, 15.224], [0.381, 10.1, 22.181], [8.425, 3.196, 14.621], [4.522, 1.351, 22.465], [7.108, 10.101, 23.572], [5.633, 6.603, 22.18], [8.605, 6.891, 19.848], [0.066, 4.797, 16.676], [2.222, 7.912, 19.098], [7.868, 10.267, 11.908], [5.453, 1.788, 17.672], [9.434, 7.424, 18.012], [9.204, 6.295, 16.41], [1.408, 0.282, 14.691], [0.372, 0.269, 16.404], [3.357, 6.429, 19.784], [9.815, 8.48, 20.403], [4.15, 4.762, 13.15], [7.317, 8.738, 19.532], [1.925, 4.005, 17.05], [6.097, 7.192, 13.54], [1.139, 10.0, 19.718], [9.065, 1.129, 15.996], [8.777, 2.781, 18.438], [4.017, 10.224, 14.169], [8.868, 1.408, 12.949], [6.998, 0.114, 18.074], [7.241, 7.312, 16.771], [6.477, 0.473, 13.167], [1.765, 4.522, 11.679]]}, "structure_after_r2SCAN": {"cell_angstrom": [10.5, 10.5, 29.0], "elements": "Si O Si O Si O Si Si O O O Si O Si O O O Si O O O O Si O Si O O O O Si O O O O O O Si Si Si Si Si O O O O O Si O O O O O O O O O Si O O O Si Si O O O Si O Si O O Si Si O O Hf Hf O O Hf O Hf O O O O Hf Hf O Hf O Hf O O Hf O O O O O Hf O Hf O O O O Hf O O O O Hf O O Hf O O Hf Hf O O Hf O Hf Hf O Hf O O O Hf O O O Hf O O O O O O Hf Hf O Sn O O Sn Ce O Sn O Sn Sn O O O Sn O Ce O O O O O O O O", "tags": "010100001111110111111101100110010010111010000111100000100001010011010010121221122121122112221112211121211111221211112211122212121221221222121222111111111111111111111111", "positions_angstrom": [[3.743, 9.258, 7.1], [4.552, 4.104, 10.557], [0.996, 9.025, 6.259], [3.643, 1.618, 10.546], [5.669, 6.847, 7.266], [3.729, 0.395, 7.314], [1.188, 6.043, 5.94], [9.689, 3.949, 5.708], [8.891, 10.449, 10.125], [9.975, 9.411, 15.507], [6.582, 3.882, 12.057], [8.688, 1.253, 9.165], [1.653, 8.301, 10.591], [1.327, 3.747, 10.424], [6.398, 7.084, 8.692], [6.344, 9.136, 11.721], [4.888, 8.429, 15.491], [9.557, 3.157, 13.2], [0.068, 4.439, 9.721], [0.54, 3.388, 13.734], [5.517, 6.353, 11.259], [1.079, 2.194, 11.002], [3.985, 4.706, 6.061], [8.601, 9.172, 13.224], [2.18, 1.004, 10.807], [5.349, 4.508, 5.135], [6.988, 3.467, 6.969], [8.354, 2.433, 10.258], [3.149, 2.174, 13.204], [10.188, 5.199, 8.374], [9.614, 4.097, 7.335], [0.622, 8.745, 13.006], [8.946, 6.193, 8.658], [3.477, 3.138, 6.299], [5.313, 5.623, 15.825], [4.702, 2.614, 8.381], [5.25, 4.839, 11.799], [6.496, 7.507, 11.862], [3.878, 2.983, 9.684], [4.295, 1.884, 6.996], [7.86, 3.795, 11.022], [2.595, 9.152, 5.951], [4.532, 5.652, 7.311], [8.241, 4.316, 5.003], [0.747, 9.041, 7.87], [2.414, 3.52, 9.232], [1.988, 8.611, 12.178], [7.838, 7.175, 10.942], [9.145, 4.124, 11.964], [8.18, 1.117, 5.964], [0.695, 7.567, 5.592], [9.844, 1.242, 7.974], [0.072, 10.287, 5.771], [0.232, 5.026, 5.122], [1.731, 0.12, 9.566], [2.716, 5.594, 5.536], [6.854, 4.629, 5.817], [5.634, 1.477, 6.184], [7.288, 1.22, 8.375], [6.454, 4.092, 18.33], [9.772, 1.103, 6.322], [9.895, 8.623, 14.047], [5.046, 8.304, 6.764], [3.22, 8.6, 8.494], [7.369, 4.792, 9.862], [7.608, 6.361, 9.537], [6.85, 6.189, 6.327], [1.79, 9.061, 9.144], [0.929, 5.877, 7.55], [10.278, 2.436, 5.524], [2.887, 0.659, 13.644], [7.044, 1.832, 6.879], [4.991, 8.725, 20.248], [3.578, 3.597, 21.824], [5.923, 9.379, 14.067], [2.329, 7.089, 23.41], [6.432, 5.344, 23.834], [1.022, 2.692, 16.638], [8.328, 9.512, 17.085], [1.182, 5.34, 23.837], [2.33, 3.591, 23.41], [2.101, 10.24, 17.263], [8.827, 3.591, 21.825], [10.392, 1.531, 20.252], [6.283, 2.469, 15.589], [10.241, 8.839, 22.306], [7.579, 3.592, 23.411], [9.766, 5.406, 20.175], [3.519, 3.415, 19.714], [1.185, 8.84, 23.831], [4.992, 8.843, 22.306], [6.106, 10.593, 22.021], [7.197, 10.184, 15.445], [9.576, 3.518, 16.418], [7.543, 2.041, 20.126], [1.184, 1.842, 23.833], [8.826, 7.094, 21.824], [9.727, 7.065, 14.45], [2.359, 10.415, 12.107], [2.426, 3.956, 13.387], [3.625, 5.345, 23.782], [7.676, 1.549, 14.621], [0.855, 7.088, 22.021], [7.517, 6.111, 19.238], [3.126, 7.826, 12.931], [2.534, 5.126, 18.832], [8.786, 0.617, 19.668], [2.291, 1.882, 19.641], [0.857, 3.592, 22.02], [3.576, 10.591, 21.823], [4.685, 5.248, 20.238], [10.242, 5.34, 22.307], [2.712, 7.293, 16.017], [8.244, 5.14, 16.549], [4.094, 6.636, 14.699], [3.75, 3.201, 17.619], [8.876, 1.845, 23.782], [2.328, 10.59, 23.408], [5.827, 10.324, 19.522], [4.946, 1.843, 19.956], [10.007, 10.572, 18.002], [10.242, 1.842, 22.307], [6.434, 1.842, 23.836], [7.578, 7.092, 23.409], [8.156, 4.051, 19.707], [3.626, 8.842, 23.781], [3.546, 8.717, 17.101], [3.626, 1.843, 23.776], [4.836, 7.214, 18.004], [8.873, 5.343, 23.779], [4.992, 5.343, 22.307], [4.784, 10.303, 17.919], [8.877, 8.842, 23.782], [8.826, 10.593, 21.825], [6.448, 6.028, 17.364], [6.106, 3.592, 22.022], [3.577, 7.092, 21.824], [6.435, 8.844, 23.833], [2.754, 4.854, 15.129], [0.853, 10.591, 22.021], [8.596, 3.47, 14.486], [4.994, 1.842, 22.305], [7.58, 10.592, 23.412], [6.105, 7.094, 22.019], [9.029, 7.338, 19.708], [0.337, 5.163, 16.601], [2.598, 8.365, 18.994], [8.014, 10.467, 11.862], [5.729, 2.255, 17.529], [9.794, 7.842, 17.87], [9.478, 6.661, 16.339], [1.614, 0.499, 14.564], [0.624, 0.628, 16.276], [3.773, 6.927, 19.681], [10.26, 8.942, 20.245], [4.285, 4.982, 13.087], [7.755, 9.173, 19.32], [2.185, 4.402, 16.98], [6.184, 7.395, 13.469], [1.526, 10.471, 19.552], [9.311, 1.472, 15.877], [9.083, 3.158, 18.258], [4.228, 10.427, 14.0], [9.084, 1.593, 12.886], [7.306, 0.589, 18.004], [7.56, 7.682, 16.653], [6.654, 0.729, 13.078], [1.877, 4.648, 11.611]]}, "run_times": ["melt and quench of 2 cells with the learned potential PET-MAD, 64 runs (168 atoms): 2,030 to 7,468 s each on 4 vCPUs (AMD EPYC, Intel Xeon).", "r²SCAN relaxation, 128 runs (168 atoms): 374 to 7,427 s each on 16 vCPUs (AMD EPYC, Intel Xeon).", "HSE06 single point, 3 runs (168 atoms): 549 to 1,929 s each on 16 vCPUs (AMD EPYC, Intel Xeon)."]}